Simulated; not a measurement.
{"formula": "MgInF5", "space_group": "C2/c", "property": "effective masses", "method": {"name": "r²SCAN without spin–orbit coupling or phonons, as the bare bands' conductivity masses, averaged over each edge's carriers at 300 K", "program": "The DFT code and BoltzTraP2 26.3.1", "known_error": "We have no test on bands as narrow as its holes', whose masses depend strongly on the functional, and whose real carriers often hop as small polarons, while in our tests the electrons' masses of 12 semiconductors were 8% off HSE06's."}, "notes": ["A carrier's mass is the harmonic mean over directions.", "The distance to the next band is the least at one k-point, among the states within 0.1 eV of the edge.", "The remaining notes are on the crystal's structure and ground state.", "The gap of a halide in r²SCAN is typically 25 to 35% too narrow, by our tests."], "structure": {"cell": {"a": 8.659, "b": 6.379, "c": 7.274, "beta": 114.39}, "sites": [["Mg", "4a", 0, 0, 0], ["In", "4e", 0, 0.4472, 0.25], ["F", "4e", 0, 0.1085, 0.25], ["F", "8f", 0.0168, 0.3102, 0.9618], ["F", "8f", 0.2452, 0.0404, 0.6316]], "relaxed_in": "r²SCAN", "starting_structure": "a calculated one from the Alexandria database"}, "values": {"electron_mass_mₑ": 0.59, "electron_masses_by_direction_mₑ": {"at 3° from c": 0.54, "along b": 0.61, "at 3° from the normal to the bc plane": 0.63}, "electron_density_of_states_mass_mₑ": 0.58, "effective_density_of_conduction_states_at_300_K_per_cm3": 1.1e+19, "conduction_bottom_at": "Γ", "distance_to_the_next_conduction_band_eV": 2.45, "hole_mass_mₑ": 6.3, "hole_masses_by_direction_mₑ": {"at 6° from the normal to the bc plane": 3.4, "along b": 8.0, "at 6° from c": 19}, "hole_density_of_states_mass_mₑ": 7.9, "effective_density_of_valence_states_at_300_K_per_cm3": 5.6e+20, "valence_top_at": "Γ", "distance_to_the_next_valence_band_eV": 0.01}, "ground_state": {"method": "r²SCAN", "program": "dft", "energy_above_hull_meV_per_atom": 21, "magnetic_order": "none"}, "run_times": {"this_property": ["r²SCAN single point with band energies, 5 runs (14 atoms, 60 k-points): from 7 s (bands at 115 k-points) to 13 s (bands at 320 k-points) on 16 vCPUs (AMD EPYC), summing to 49 s.", "BoltzTraP2, band interpolation and Boltzmann transport (14 atoms, 9 bands, 457 irreducible k-points): 9 s on 4 vCPUs (AMD EPYC).", "Together these used 14 vCPU-minutes."]}}